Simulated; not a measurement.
{"formula": "La2ScHfPt2", "space_group": "Ibam", "property": "Bader charges", "method": {"name": "r²SCAN, with Bader's analysis of the density", "program": "our DFT code", "known_error": "In our tests on over 100 crystals, our DFT code's and VASP's mean charges of an element differed by 0.01 e in the median, and by about 0.3 e at most, in perchlorates, where our DFT code's match a calculation with all the electrons."}, "notes": ["A Bader charge is not an oxidation state: in a salt it's usually smaller, and in an alloy it also counts how the atoms share the space.", "Our own script averages the atoms' charges, and gives any maximum of the density on a bond between two like atoms of a non-metal or metalloid to those atoms.", "Electrons between the atoms, as in an electride, count as an atom's unless the density has a maximum there.", "The values leave out spin–orbit coupling."], "structure": {"cell": {"a": 6.636, "b": 13.738, "c": 6.626}, "sites": [["La", "8j", 0.2472, 0.1894, 0], ["Sc", "4a", 0, 0, 0.25], ["Hf", "4b", 0.5, 0, 0.25], ["Pt", "8j", 0.2417, 0.4003, 0]], "relaxed_in": "r²SCAN", "starting_structure": "a calculated one from the Alexandria database"}, "values": {"mean_charges_e": {"La": 1.17, "Sc": 1.52, "Hf": 1.49, "Pt": -2.67}, "mean_basin_volumes_Å3": {"La": 26.2, "Sc": 11.8, "Hf": 15.6, "Pt": 35.6}}, "ground_state": {"method": "r²SCAN", "program": "our DFT code", "energy_above_hull_meV_per_atom": 0, "magnetic_order": "none"}, "run_times": {"this_property": ["Our DFT code, r²SCAN single point with Bader charges (12 atoms, 288 k-points): 20 s on 16 vCPUs (AMD EPYC)."]}}